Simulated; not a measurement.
{"material": "amorphous SiO₂/largely crystalline HfO₂ with an oxide layer of 75% Bi and 25% La", "family": "dipole layers between amorphous silica and largely crystalline hafnia", "design": {"dopant": "La", "codopant": "Bi", "share": 75}, "added_cations_1e14_per_cm2": {"Bi": 5.44, "La": 1.81}, "method": "Learned potentials made this structure. NEP89 quenched the two films, and PET-MAD relaxed them, and then, with every mass set to 25 u, melted the middle of the stack at 5000 K, held it at 3200 K for 4.5 ps, cooled it to 1400 K in 9 ps and then to 100 K, and relaxed it. r²SCAN at 500 eV (PAW, Γ point, dipole correction) then relaxed it for up to 12 steps, towards 0.12 eV/Å. Atoms tagged 0 stayed where the potentials put them, and those tagged 2 moved as one body. The undoped stacks' and crystalline oxides' values were calculated beforehand in the DFT code, with the same PAW files. A threshold shift is the vacuum step of a blank, which is the same stack with a layer of HfO₂, less this stack's.", "check_against_measurements": "This method missed its check: for six elements, differences between mean shifts were 0.32 V off, where 0.25 was allowed and predicting no change gives 0.44. That supports a large change's direction, and not its size. The other quantities are unchecked. No measured shift was compared for Bi.", "limits": "There is no silicon channel, gate metal or fixed charge, and the layer was put at the interface by hand. The potentials have no explicit long-range electrostatics. PET-MAD's energies favour large dipoles more than r²SCAN's do, so it probably exaggerates differences between layers. The slab's free faces can set its gap. The melt's height is fixed by an assumed volume for each oxide, which the added thickness mostly repeats.", "note": "This is one small glass. Its step scatters from glass to glass by 0.6 to 1.2 V, depending on the layer, so only the mean of many is a prediction. A state's shares are as the DFT code divides it among the atoms, and another division would give other shares.", "zero_of_the_shifts": "The blank only adds HfO₂ to HfO₂, which should shift nothing, yet its vacuum step lies 0.26 ± 0.05 V from that of the stack with no layer, for an unknown cause. So the zero of these shifts is unsure by about that much, and those from the blank were mostly more negative than the measured ones.", "threshold_shift_of_all_cells_V": {"mean": -0.705, "standard_error": 0.06, "cells": 126, "mean_from_the_stack_with_no_layer": -0.448}, "r2SCAN": {"vacuum_step_hafnia_less_silica_eV": -1.071, "slab_gap_eV": 3.25, "highest_filled_state_shares": {"O": 0.86, "Si": 0.0, "Hf": 0.03, "Bi": 0.1, "La": 0.0}, "lowest_empty_state_shares": {"O": 0.45, "Si": 0.03, "Hf": 0.01, "Bi": 0.49, "La": 0.01}, "threshold_shift_V": -0.28, "largest_force_left_eV_per_angstrom": 0.486, "dopants": {"Bi": {"effective_coordination_number": 3.63, "oxygen_bond_angstrom": 2.185, "share_of_its_oxygens_on_Si": 0.35, "share_of_its_oxygens_on_Hf": 0.6}, "La": {"effective_coordination_number": 5.95, "oxygen_bond_angstrom": 2.42, "share_of_its_oxygens_on_Si": 0.0, "share_of_its_oxygens_on_Hf": 0.83}}, "Si_O_Si_bridges": 45, "oxygens_on_one_Si": 7, "O_O_bonds": 0}, "structure_from_the_learned_potentials": {"cell_angstrom": [10.5, 10.5, 29.0], "elements": "O O O O Si O O Si O Si O Si O O O O O Si Si O O Si Si Si O Si O O O Si O O O Si Si O O O Si O Si O O Si O Si O O Si O O O O O Si O O O O O O Si O Si Si O O O Si O O Si O O Hf O O O O O Hf O Hf Hf O O O Hf Hf O Hf Hf O O Hf Hf O O O O O O O O O Hf O O Hf Hf O O O O O O O Hf O O O Hf Hf Hf O Hf Hf O O O Hf O O O Hf O O O Hf O Hf O Hf O O Bi La Bi La O O O O O O Bi O Bi O Bi Bi O O O", "tags": "11101010110011101010101001111111010100000111000000000001100111001111000111221212221211212222211111112212122121221211212111211122221221122111212211111111111111111111", "positions_angstrom": [[2.515, 5.897, 11.302], [7.555, 8.332, 9.456], [9.611, 0.306, 11.247], [5.884, 2.443, 5.343], [0.557, 0.301, 10.517], [0.564, 1.267, 5.258], [6.178, 9.564, 11.861], [8.22, 1.629, 8.143], [7.992, 6.065, 9.589], [3.406, 4.643, 10.708], [4.979, 0.571, 7.108], [3.121, 4.092, 7.526], [5.925, 8.28, 14.123], [0.697, 9.497, 9.586], [0.224, 7.154, 12.182], [8.508, 2.124, 5.103], [8.416, 8.438, 12.99], [9.2, 8.319, 5.72], [1.443, 8.236, 8.888], [8.0, 7.351, 5.114], [5.719, 0.737, 9.797], [5.835, 0.018, 8.361], [6.807, 8.39, 12.818], [1.862, 1.843, 8.62], [3.276, 1.653, 5.474], [4.387, 7.828, 8.858], [8.401, 2.054, 9.697], [2.669, 3.267, 11.427], [0.241, 4.714, 11.113], [0.889, 6.171, 11.023], [9.329, 2.68, 12.286], [0.744, 6.912, 9.552], [7.012, 6.582, 7.391], [6.831, 7.064, 10.247], [3.934, 6.487, 6.013], [2.97, 8.278, 9.46], [9.583, 1.3, 7.34], [5.411, 6.386, 5.318], [4.66, 1.943, 6.293], [0.157, 7.94, 5.071], [6.974, 6.236, 5.79], [7.374, 9.323, 16.329], [3.17, 1.668, 9.575], [8.657, 1.643, 11.257], [1.915, 0.639, 7.528], [9.534, 1.0, 5.736], [1.792, 3.168, 7.658], [2.84, 7.321, 5.153], [8.152, 7.243, 8.351], [7.395, 0.229, 7.955], [2.162, 9.77, 5.267], [4.149, 7.168, 7.454], [7.429, 4.682, 5.472], [3.195, 5.057, 6.238], [1.643, 8.293, 5.65], [4.429, 1.185, 11.931], [3.264, 4.731, 9.057], [9.048, 9.944, 5.469], [7.467, 2.858, 7.385], [6.711, 6.991, 11.87], [7.136, 1.46, 11.884], [5.847, 0.582, 11.387], [4.41, 3.12, 7.382], [1.981, 0.748, 5.883], [3.037, 1.654, 11.221], [0.588, 1.649, 9.584], [5.312, 9.058, 8.522], [1.834, 0.566, 11.516], [7.337, 3.072, 5.777], [9.196, 7.953, 7.323], [1.437, 8.235, 7.247], [9.529, 7.25, 13.354], [2.193, 8.853, 18.308], [5.512, 1.039, 18.183], [2.208, 0.587, 23.501], [0.455, 6.986, 23.925], [2.565, 6.337, 18.993], [2.211, 9.834, 21.917], [9.328, 0.819, 17.99], [5.709, 9.841, 21.914], [9.207, 0.588, 23.499], [5.708, 7.314, 22.114], [2.213, 10.202, 19.796], [5.708, 0.591, 23.498], [5.275, 6.242, 18.629], [7.502, 0.702, 19.839], [5.708, 2.064, 22.108], [9.264, 10.038, 19.747], [7.459, 8.428, 22.397], [7.459, 4.546, 23.87], [5.708, 5.841, 23.502], [0.46, 3.174, 22.399], [3.959, 4.545, 23.874], [1.291, 6.934, 16.678], [5.392, 9.155, 15.873], [0.677, 7.392, 18.564], [1.946, 2.064, 13.79], [0.441, 8.69, 20.267], [8.875, 5.807, 13.671], [4.927, 4.553, 11.206], [0.458, 4.544, 23.871], [9.209, 7.309, 22.105], [0.462, 0.741, 19.899], [7.461, 6.988, 23.924], [3.92, 0.816, 20.075], [7.459, 3.178, 22.397], [2.208, 7.307, 22.111], [7.503, 8.748, 20.165], [3.957, 8.426, 22.401], [5.873, 4.759, 19.828], [7.458, 9.796, 23.872], [0.457, 9.793, 23.868], [7.478, 3.401, 20.158], [2.208, 2.057, 22.11], [9.502, 6.196, 18.003], [4.02, 8.693, 20.247], [3.956, 6.986, 23.929], [3.886, 7.705, 18.384], [9.209, 2.06, 22.11], [4.311, 7.48, 16.348], [2.097, 3.54, 18.308], [0.515, 2.156, 18.281], [3.958, 3.177, 22.399], [2.396, 1.318, 15.56], [9.453, 3.627, 18.054], [3.899, 2.291, 18.419], [2.208, 5.837, 23.503], [5.708, 4.592, 21.916], [3.957, 1.737, 23.925], [3.959, 9.795, 23.874], [2.027, 4.677, 19.894], [7.457, 1.738, 23.923], [9.206, 9.837, 21.914], [0.62, 2.031, 16.301], [5.661, 10.184, 19.774], [9.209, 4.586, 21.913], [0.458, 1.735, 23.929], [5.658, 4.543, 14.134], [9.24, 4.8, 19.752], [4.021, 10.434, 15.432], [9.208, 5.84, 23.497], [5.547, 3.663, 18.169], [0.459, 8.423, 22.396], [2.21, 4.586, 21.918], [1.305, 9.945, 15.712], [0.598, 3.609, 12.981], [5.009, 4.906, 16.208], [1.86, 8.063, 15.051], [7.44, 7.477, 18.1], [10.227, 7.886, 14.686], [0.372, 5.953, 20.053], [9.638, 8.817, 18.025], [0.375, 3.395, 20.263], [5.465, 9.003, 18.099], [7.308, 5.432, 16.543], [6.684, 4.545, 12.438], [2.302, 0.997, 18.092], [7.402, 2.118, 18.234], [3.947, 3.694, 20.214], [9.508, 10.036, 16.159], [9.308, 5.051, 16.217], [7.562, 5.9, 19.874], [5.279, 6.895, 9.821], [3.723, 2.679, 16.389]]}, "structure_after_r2SCAN": {"cell_angstrom": [10.5, 10.5, 29.0], "elements": "O O O O Si O O Si O Si O Si O O O O O Si Si O O Si Si Si O Si O O O Si O O O Si Si O O O Si O Si O O Si O Si O O Si O O O O O Si O O O O O O Si O Si Si O O O Si O O Si O O Hf O O O O O Hf O Hf Hf O O O Hf Hf O Hf Hf O O Hf Hf O O O O O O O O O Hf O O Hf Hf O O O O O O O Hf O O O Hf Hf Hf O Hf Hf O O O Hf O O O Hf O O O Hf O Hf O Hf O O Bi La Bi La O O O O O O Bi O Bi O Bi Bi O O O", "tags": "11101010110011101010101001111111010100000111000000000001100111001111000111221212221211212222211111112212122121221211212111211122221221122111212211111111111111111111", "positions_angstrom": [[2.476, 5.958, 11.224], [7.527, 8.344, 9.421], [9.519, 0.292, 11.166], [5.884, 2.443, 5.343], [0.476, 0.271, 10.429], [0.564, 1.267, 5.258], [6.126, 9.619, 11.777], [8.22, 1.629, 8.143], [7.981, 6.077, 9.584], [3.342, 4.677, 10.637], [4.979, 0.571, 7.108], [3.121, 4.092, 7.526], [6.063, 8.271, 14.024], [0.568, 9.466, 9.492], [0.311, 7.373, 12.0], [8.508, 2.124, 5.103], [8.45, 8.586, 12.694], [9.2, 8.319, 5.72], [1.407, 8.25, 8.857], [8.0, 7.351, 5.114], [5.703, 0.815, 9.751], [5.835, 0.018, 8.361], [6.838, 8.444, 12.661], [1.862, 1.843, 8.62], [3.276, 1.653, 5.474], [4.342, 7.841, 8.858], [8.361, 2.107, 9.678], [2.471, 3.399, 11.291], [0.105, 4.873, 11.067], [0.875, 6.265, 10.919], [9.329, 2.696, 12.21], [0.711, 6.89, 9.42], [7.012, 6.582, 7.391], [6.794, 7.08, 10.198], [3.934, 6.487, 6.013], [2.922, 8.289, 9.46], [9.583, 1.3, 7.34], [5.411, 6.386, 5.318], [4.66, 1.943, 6.293], [0.157, 7.94, 5.071], [6.974, 6.236, 5.79], [7.526, 9.792, 15.874], [3.048, 1.7, 9.717], [8.616, 1.645, 11.215], [1.915, 0.639, 7.528], [9.534, 1.0, 5.736], [1.792, 3.168, 7.658], [2.84, 7.321, 5.153], [8.152, 7.243, 8.351], [7.395, 0.229, 7.955], [2.162, 9.77, 5.267], [4.149, 7.168, 7.454], [7.429, 4.682, 5.472], [3.195, 5.057, 6.238], [1.643, 8.293, 5.65], [4.38, 1.232, 11.912], [3.263, 4.805, 9.001], [9.048, 9.944, 5.469], [7.467, 2.858, 7.385], [6.697, 7.008, 11.81], [7.085, 1.523, 11.856], [5.769, 0.655, 11.341], [4.41, 3.12, 7.382], [1.981, 0.748, 5.883], [2.84, 1.692, 11.479], [0.518, 1.627, 9.515], [5.268, 9.082, 8.57], [1.725, 0.418, 11.441], [7.337, 3.072, 5.777], [9.196, 7.953, 7.323], [1.437, 8.235, 7.247], [9.596, 7.474, 13.121], [2.336, 9.23, 17.85], [5.687, 1.434, 17.683], [2.366, 1.035, 23.02], [0.613, 7.433, 23.444], [2.716, 6.741, 18.597], [2.369, 10.281, 21.435], [9.502, 1.23, 17.434], [5.867, 10.289, 21.432], [9.365, 1.036, 23.018], [5.866, 7.762, 21.633], [2.366, 10.614, 19.299], [5.866, 1.038, 23.016], [5.436, 6.639, 18.163], [7.685, 1.147, 19.314], [5.866, 2.512, 21.626], [9.435, 10.484, 19.251], [7.617, 8.875, 21.916], [7.617, 4.993, 23.389], [5.866, 6.288, 23.02], [0.618, 3.621, 21.918], [4.117, 4.992, 23.392], [1.397, 7.178, 16.292], [5.54, 9.521, 15.536], [0.817, 7.771, 18.153], [2.287, 2.037, 13.205], [0.594, 9.136, 19.795], [9.008, 6.006, 13.435], [4.831, 4.528, 11.21], [0.616, 4.991, 23.389], [9.367, 7.757, 21.623], [0.636, 1.18, 19.347], [7.619, 7.435, 23.442], [4.064, 1.247, 19.561], [7.617, 3.625, 21.915], [2.366, 7.754, 21.629], [7.65, 9.206, 19.698], [4.115, 8.873, 21.919], [6.034, 5.152, 19.352], [7.616, 10.243, 23.39], [0.615, 10.241, 23.386], [7.628, 3.804, 19.641], [2.366, 2.504, 21.628], [9.638, 6.596, 17.622], [4.178, 9.145, 19.784], [4.114, 7.434, 23.448], [4.026, 8.087, 17.995], [9.367, 2.507, 21.628], [4.271, 7.92, 15.955], [2.269, 3.926, 17.809], [0.684, 2.568, 17.705], [4.116, 3.624, 21.917], [2.637, 1.558, 15.175], [9.629, 4.0, 17.585], [4.064, 2.694, 17.92], [2.366, 6.284, 23.021], [5.866, 5.04, 21.434], [4.116, 2.184, 23.444], [4.118, 10.242, 23.393], [2.183, 5.051, 19.422], [7.615, 2.186, 23.441], [9.364, 10.285, 21.432], [0.84, 2.461, 15.701], [5.837, 10.617, 19.3], [9.367, 5.034, 21.431], [0.616, 2.182, 23.447], [6.046, 4.398, 13.928], [9.403, 5.202, 19.281], [4.238, 10.776, 14.941], [9.366, 6.287, 23.015], [5.698, 4.067, 17.665], [0.617, 8.87, 21.915], [2.368, 5.033, 21.436], [1.479, 10.228, 15.306], [0.626, 3.68, 12.748], [5.232, 5.344, 15.738], [1.991, 8.323, 14.694], [7.614, 7.874, 17.7], [10.248, 8.138, 14.463], [0.534, 6.347, 19.627], [9.785, 9.225, 17.558], [0.538, 3.804, 19.782], [5.624, 9.381, 17.654], [7.486, 5.928, 16.117], [6.763, 4.451, 12.091], [2.486, 1.358, 17.511], [7.571, 2.535, 17.682], [4.113, 4.104, 19.732], [9.624, 10.392, 15.655], [9.489, 5.521, 15.754], [7.708, 6.3, 19.445], [5.242, 6.888, 9.8], [3.886, 3.011, 15.897]]}, "run_times": ["melt and quench of 2 cells with the learned potential PET-MAD, 64 runs (164 atoms): 2,636 to 8,797 s each on 4 vCPUs (AMD EPYC, Intel Xeon).", "r²SCAN relaxation, 127 runs (164 atoms): 116 to 1,249 s each on 16 vCPUs (AMD EPYC, Intel Xeon).", "HSE06 single point, 4 runs (164 atoms): 659 to 1,110 s each on 16 vCPUs (Intel Xeon)."]}